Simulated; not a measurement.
{"material": "amorphous SiO₂/largely crystalline HfO₂ with an oxide layer of 50% Mg and 50% Ti", "family": "dipole layers between amorphous silica and largely crystalline hafnia", "design": {"dopant": "Mg", "codopant": "Ti", "share": 50}, "added_cations_1e14_per_cm2": {"Mg": 3.63, "Ti": 3.63}, "method": "Learned potentials made this structure. NEP89 quenched the two films, and PET-MAD relaxed them, and then, with every mass set to 25 u, melted the middle of the stack at 5000 K, held it at 3200 K for 4.5 ps, cooled it to 1400 K in 9 ps and then to 100 K, and relaxed it. r²SCAN at 500 eV (PAW, Γ point, dipole correction) then relaxed it for up to 12 steps, towards 0.12 eV/Å. Atoms tagged 0 stayed where the potentials put them, and those tagged 2 moved as one body. The undoped stacks' and crystalline oxides' values were calculated beforehand in the DFT code, with the same PAW files. A threshold shift is the vacuum step of a blank, which is the same stack with a layer of HfO₂, less this stack's.", "check_against_measurements": "This method missed its check: for six elements, differences between mean shifts were 0.32 V off, where 0.25 was allowed and predicting no change gives 0.44. That supports a large change's direction, and not its size. The other quantities are unchecked. Measured with Ti alone, in other stacks: about +0.25 V for 1 nm of its oxide (Maeng et al., Applied Physics Letters 96, 082905, 2010).", "limits": "There is no silicon channel, gate metal or fixed charge, and the layer was put at the interface by hand. The potentials have no explicit long-range electrostatics. PET-MAD's energies favour large dipoles more than r²SCAN's do, so it probably exaggerates differences between layers. The slab's free faces can set its gap. The melt's height is fixed by an assumed volume for each oxide, which the added thickness mostly repeats.", "note": "This is one small glass. Its step scatters from glass to glass by 0.6 to 1.2 V, depending on the layer, so only the mean of many is a prediction. A state's shares are as the DFT code divides it among the atoms, and another division would give other shares.", "zero_of_the_shifts": "The blank only adds HfO₂ to HfO₂, which should shift nothing, yet its vacuum step lies 0.26 ± 0.05 V from that of the stack with no layer, for an unknown cause. So the zero of these shifts is unsure by about that much, and those from the blank were mostly more negative than the measured ones. This layer's mean shift is negative from the blank and positive from the stack with no layer, so the calculation doesn't show which way it moves a threshold.", "threshold_shift_of_all_cells_V": {"mean": -0.203, "standard_error": 0.084, "cells": 128, "mean_from_the_stack_with_no_layer": 0.062}, "r2SCAN": {"vacuum_step_hafnia_less_silica_eV": -1.226, "slab_gap_eV": 2.532, "highest_filled_state_shares": {"Si": 0.0, "O": 0.95, "Hf": 0.04, "Mg": 0.0, "Ti": 0.0}, "lowest_empty_state_shares": {"Si": 0.02, "O": 0.18, "Hf": 0.0, "Mg": 0.0, "Ti": 0.79}, "threshold_shift_V": -0.687, "largest_force_left_eV_per_angstrom": 0.054, "dopants": {"Mg": {"effective_coordination_number": 3.97, "oxygen_bond_angstrom": 2.031, "share_of_its_oxygens_on_Si": 0.71, "share_of_its_oxygens_on_Hf": 0.35}, "Ti": {"effective_coordination_number": 4.13, "oxygen_bond_angstrom": 1.863, "share_of_its_oxygens_on_Si": 0.84, "share_of_its_oxygens_on_Hf": 0.21}}, "Si_O_Si_bridges": 35, "oxygens_on_one_Si": 27, "O_O_bonds": 0}, "structure_from_the_learned_potentials": {"cell_angstrom": [10.5, 10.5, 29.0], "elements": "Si Si O O O O Si Si O Si Si Si O O Si O O O O O Si Si Si O Si Si O O Si Si O Si O O O O O Si Si O O O O O O O O O O O Si O Si O O O Si O O O Si O O O O O O O O Si Si O O O O O O O O Hf Hf O Hf Hf O O Hf O O Hf Hf O O O Hf O O O O O O O Hf O O Hf Hf Hf Hf O O Hf Hf O O O Hf Hf O O O O O O Hf O O Hf Hf O O O O Hf O O Hf O O O Hf O Hf O Mg Mg O O O O O O Ti Ti Mg O O Mg O O Ti O Ti O", "tags": "01010001011101111101010101100000111011110001101110110101101000011001101012222211222222211221121212121111111222211221222111212212121221111122111111111111111111111111", "positions_angstrom": [[0.085, 1.847, 6.507], [1.074, 8.148, 9.511], [5.733, 1.923, 9.17], [6.949, 0.18, 11.121], [9.48, 2.924, 5.876], [9.494, 8.159, 6.447], [8.336, 3.964, 6.503], [1.273, 9.509, 12.271], [6.788, 7.422, 6.218], [8.678, 10.151, 11.754], [6.885, 1.571, 10.267], [1.585, 7.045, 13.909], [6.843, 3.628, 5.928], [3.764, 6.501, 11.945], [4.62, 7.744, 11.452], [5.565, 7.098, 16.415], [6.211, 7.664, 11.929], [2.018, 8.501, 13.346], [8.656, 5.58, 6.399], [3.454, 2.642, 13.126], [0.212, 9.227, 6.798], [9.95, 2.744, 11.764], [4.4, 2.756, 8.775], [9.913, 3.428, 10.294], [8.275, 7.118, 6.879], [8.816, 7.511, 9.938], [1.57, 8.971, 10.786], [4.267, 8.167, 5.436], [3.259, 9.254, 6.186], [3.869, 7.798, 8.554], [1.657, 8.867, 6.075], [5.261, 3.991, 6.189], [5.564, 8.609, 14.183], [8.196, 6.38, 10.933], [1.647, 3.174, 15.076], [4.216, 2.88, 5.564], [4.384, 9.302, 11.926], [4.118, 1.763, 14.394], [7.256, 6.499, 12.25], [3.579, 3.139, 10.129], [1.594, 2.156, 5.958], [10.28, 0.24, 6.311], [2.362, 7.375, 8.982], [4.786, 7.862, 9.844], [1.911, 0.48, 12.315], [8.092, 7.309, 8.499], [8.287, 1.571, 9.45], [10.155, 9.463, 12.514], [9.086, 3.821, 12.728], [3.715, 9.208, 7.757], [5.988, 8.502, 15.72], [8.724, 9.031, 10.511], [5.203, 6.975, 6.115], [7.606, 8.884, 15.709], [8.313, 3.641, 8.084], [4.458, 2.696, 15.638], [8.642, 9.261, 16.952], [0.012, 2.103, 8.109], [10.391, 7.098, 9.836], [4.516, 6.73, 7.555], [3.172, 1.799, 6.235], [5.078, 5.465, 5.49], [3.427, 1.845, 7.846], [6.486, 5.113, 12.614], [5.949, 2.415, 19.391], [3.462, 0.288, 5.679], [4.916, 3.97, 7.802], [5.331, 0.902, 13.708], [0.992, 2.857, 12.235], [9.313, 2.744, 8.977], [7.691, 2.772, 16.309], [0.502, 9.185, 8.417], [8.448, 2.439, 19.776], [4.394, 4.294, 21.751], [1.918, 2.539, 23.509], [4.726, 6.044, 23.563], [9.976, 2.537, 23.564], [1.918, 6.041, 23.51], [2.89, 4.852, 17.59], [7.01, 4.314, 19.331], [3.284, 9.541, 22.036], [7.166, 9.542, 23.508], [5.872, 7.79, 23.138], [0.62, 4.286, 23.139], [4.394, 0.792, 21.752], [1.866, 7.792, 21.55], [0.619, 7.788, 23.137], [5.903, 6.047, 19.39], [5.716, 9.828, 19.308], [0.622, 0.787, 23.139], [8.534, 9.54, 22.036], [7.222, 3.29, 14.825], [3.047, 5.958, 19.955], [9.646, 0.788, 21.751], [9.759, 2.562, 18.148], [7.117, 7.787, 21.55], [10.035, 9.35, 16.108], [1.918, 9.539, 23.509], [8.328, 9.434, 20.052], [7.168, 6.043, 23.51], [4.105, 7.803, 18.711], [0.441, 8.986, 19.382], [1.713, 4.458, 19.407], [0.605, 2.64, 19.742], [0.022, 7.309, 14.311], [9.45, 7.663, 19.471], [1.435, 4.753, 16.085], [3.283, 6.043, 22.036], [5.869, 0.79, 23.138], [4.726, 9.54, 23.563], [7.164, 2.539, 23.508], [1.247, 10.399, 16.252], [7.211, 0.645, 19.399], [9.977, 6.038, 23.561], [1.866, 4.29, 21.553], [1.226, 5.752, 12.887], [8.533, 2.537, 22.037], [8.534, 6.038, 22.036], [4.724, 2.544, 23.564], [3.351, 1.052, 17.872], [0.698, 1.034, 17.756], [8.473, 5.886, 19.954], [9.644, 4.286, 21.752], [6.552, 1.79, 16.952], [3.284, 2.542, 22.036], [7.116, 0.79, 21.552], [0.344, 0.73, 14.57], [5.869, 4.292, 23.139], [4.826, 2.514, 17.623], [7.114, 4.292, 21.553], [2.281, 9.005, 17.295], [1.866, 0.792, 21.551], [9.645, 7.789, 21.749], [2.051, 7.851, 19.381], [7.827, 9.726, 13.096], [0.639, 6.373, 19.217], [4.137, 9.694, 18.017], [3.093, 2.746, 19.792], [4.395, 7.792, 21.749], [9.976, 9.538, 23.563], [1.927, 1.114, 19.454], [8.066, 3.842, 17.586], [4.618, 6.049, 17.832], [2.962, 9.751, 19.915], [9.111, 8.695, 14.221], [2.91, 4.8, 12.172], [8.274, 6.732, 13.495], [5.264, 9.734, 16.455], [8.573, 7.876, 17.768], [8.336, 0.082, 17.806], [2.854, 0.772, 14.897], [0.433, 4.139, 17.738], [9.866, 5.645, 13.651], [5.867, 9.846, 12.888], [2.798, 1.911, 11.369], [10.062, 4.935, 15.182], [2.345, 6.366, 15.156], [5.825, 7.913, 20.006], [9.147, 2.106, 16.256], [5.589, 4.325, 17.698], [7.216, 3.536, 13.016], [6.814, 2.671, 11.489], [1.502, 1.79, 13.868], [9.322, 1.24, 11.823]]}, "structure_after_r2SCAN": {"cell_angstrom": [10.5, 10.5, 29.0], "elements": "Si Si O O O O Si Si O Si Si Si O O Si O O O O O Si Si Si O Si Si O O Si Si O Si O O O O O Si Si O O O O O O O O O O O Si O Si O O O Si O O O Si O O O O O O O O Si Si O O O O O O O O Hf Hf O Hf Hf O O Hf O O Hf Hf O O O Hf O O O O O O O Hf O O Hf Hf Hf Hf O O Hf Hf O O O Hf Hf O O O O O O Hf O O Hf Hf O O O O Hf O O Hf O O O Hf O Hf O Mg Mg O O O O O O Ti Ti Mg O O Mg O O Ti O Ti O", "tags": "01010001011101111101010101100000111011110001101110110101101000011001101012222211222222211221121212121111111222211221222111212212121221111122111111111111111111111111", "positions_angstrom": [[0.085, 1.847, 6.507], [1.091, 8.176, 9.527], [5.733, 1.923, 9.17], [6.956, 0.245, 11.149], [9.48, 2.924, 5.876], [9.494, 8.159, 6.447], [8.336, 3.964, 6.503], [1.301, 9.608, 12.265], [6.788, 7.422, 6.218], [8.693, 10.225, 11.756], [6.895, 1.618, 10.264], [1.592, 7.188, 13.968], [6.843, 3.628, 5.928], [3.77, 6.586, 12.016], [4.636, 7.807, 11.484], [5.661, 7.327, 16.54], [6.217, 7.721, 11.987], [2.03, 8.622, 13.37], [8.656, 5.58, 6.399], [3.492, 2.793, 13.103], [0.212, 9.227, 6.798], [9.962, 2.828, 11.763], [4.4, 2.756, 8.775], [9.913, 3.462, 10.275], [8.275, 7.118, 6.879], [8.816, 7.569, 9.939], [1.594, 9.03, 10.787], [4.267, 8.167, 5.436], [3.259, 9.254, 6.186], [3.869, 7.798, 8.554], [1.657, 8.867, 6.075], [5.261, 3.991, 6.189], [5.64, 8.777, 14.262], [8.191, 6.458, 10.95], [1.735, 3.372, 15.048], [4.216, 2.88, 5.564], [4.426, 9.373, 11.955], [4.202, 1.942, 14.368], [7.283, 6.568, 12.282], [3.598, 3.171, 10.109], [1.594, 2.156, 5.958], [10.28, 0.24, 6.311], [2.362, 7.375, 8.982], [4.766, 7.889, 9.866], [1.952, 0.574, 12.328], [8.092, 7.309, 8.499], [8.299, 1.566, 9.449], [10.183, 9.57, 12.511], [9.138, 3.93, 12.722], [3.715, 9.208, 7.757], [6.097, 8.695, 15.795], [8.721, 9.093, 10.512], [5.203, 6.975, 6.115], [7.73, 9.04, 15.768], [8.313, 3.641, 8.084], [4.576, 2.922, 15.568], [8.757, 9.465, 17.006], [0.012, 2.103, 8.109], [10.393, 7.151, 9.874], [4.516, 6.73, 7.555], [3.172, 1.799, 6.235], [5.078, 5.465, 5.49], [3.427, 1.845, 7.846], [6.516, 5.166, 12.61], [6.16, 2.645, 19.343], [3.462, 0.288, 5.679], [4.916, 3.97, 7.802], [5.409, 1.085, 13.668], [1.012, 2.944, 12.227], [9.313, 2.744, 8.977], [7.931, 3.022, 16.305], [0.502, 9.185, 8.417], [8.649, 2.69, 19.842], [4.596, 4.555, 21.815], [2.119, 2.8, 23.573], [4.928, 6.304, 23.627], [10.178, 2.797, 23.628], [2.119, 6.302, 23.574], [3.087, 4.958, 17.63], [7.21, 4.55, 19.37], [3.485, 9.801, 22.1], [7.368, 9.803, 23.572], [6.073, 8.05, 23.202], [0.821, 4.547, 23.202], [4.595, 1.052, 21.816], [2.068, 8.052, 21.614], [0.82, 8.048, 23.201], [6.073, 6.264, 19.507], [5.911, 10.072, 19.391], [0.824, 1.048, 23.203], [8.736, 9.8, 22.1], [7.454, 3.553, 14.827], [3.279, 6.181, 19.963], [9.848, 1.049, 21.815], [9.958, 2.789, 18.205], [7.318, 8.048, 21.614], [10.165, 9.534, 16.188], [2.119, 9.8, 23.573], [8.548, 9.697, 20.112], [7.37, 6.303, 23.574], [4.293, 8.074, 18.798], [0.628, 9.245, 19.421], [1.903, 4.692, 19.469], [0.8, 2.872, 19.792], [0.026, 7.446, 14.348], [9.64, 7.913, 19.537], [1.574, 4.909, 16.141], [3.484, 6.304, 22.1], [6.07, 1.051, 23.202], [4.927, 9.801, 23.627], [7.366, 2.8, 23.572], [1.368, 10.584, 16.304], [7.402, 0.886, 19.481], [10.178, 6.298, 23.625], [2.068, 4.551, 21.617], [1.254, 5.852, 13.002], [8.735, 2.798, 22.101], [8.735, 6.299, 22.1], [4.925, 2.804, 23.628], [3.618, 1.342, 17.974], [0.915, 1.269, 17.796], [8.671, 6.132, 20.011], [9.846, 4.547, 21.816], [6.731, 2.07, 16.847], [3.485, 2.803, 22.1], [7.318, 1.05, 21.616], [0.443, 0.871, 14.604], [6.07, 4.552, 23.203], [5.047, 2.802, 17.543], [7.315, 4.552, 21.617], [2.474, 9.276, 17.372], [2.068, 1.053, 21.615], [9.846, 8.05, 21.813], [2.236, 8.131, 19.435], [7.856, 9.795, 13.109], [0.849, 6.625, 19.298], [4.347, 9.964, 18.09], [3.279, 3.003, 19.914], [4.596, 8.053, 21.813], [10.178, 9.798, 23.627], [2.151, 1.376, 19.516], [8.274, 4.053, 17.621], [4.742, 6.257, 18.0], [3.154, 10.017, 19.983], [9.155, 8.839, 14.255], [2.949, 4.87, 12.334], [8.29, 6.797, 13.53], [5.446, 9.981, 16.509], [8.7, 8.109, 17.867], [8.433, 0.308, 17.828], [2.956, 0.964, 14.922], [0.595, 4.391, 17.818], [9.889, 5.738, 13.751], [5.898, 9.956, 12.905], [2.796, 2.003, 11.357], [10.156, 5.095, 15.299], [2.356, 6.58, 15.252], [6.014, 8.154, 20.073], [9.379, 2.336, 16.288], [5.811, 4.606, 17.724], [7.27, 3.61, 13.009], [6.885, 2.759, 11.451], [1.563, 1.94, 13.876], [9.326, 1.328, 11.845]]}, "run_times": ["melt and quench of 2 cells with the learned potential PET-MAD, 64 runs (164 atoms): 3,174 to 5,339 s each on 4 vCPUs (AMD EPYC, Intel Xeon).", "r²SCAN relaxation, 128 runs (164 atoms): 105 to 850 s each on 16 vCPUs (AMD EPYC, Intel Xeon).", "HSE06 single point, 4 runs (164 atoms): 424 to 1,184 s each on 16 vCPUs (AMD EPYC, Intel Xeon)."]}